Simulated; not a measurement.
{"formula": "SrPdCuAl5", "space_group": "Imm2", "property": "optical response and colour of a metal", "method": {"name": "r²SCAN", "program": "dft", "known_error": "In our tests on 21 metals, its reflectance near 633 nm missed the measured one by 4 percentage points in the median, but by 19 to 28 in copper, TiN and AuAl₂, and in an earlier test by 38 in VN."}, "notes": ["The spectrum is that of independent particles, without local fields or spin–orbit coupling. The free electrons' damping isn't calculated, but taken as 0.1 eV. The transitions between bands are smeared by 0.1 eV, and their lifetimes, which would smooth peaks and dips, are left out.", "A reflectance is a flat surface's at normal incidence, and the colour is that of its mirror reflection in daylight. They and ε are means over polarisations. The film is free-standing and has that mean ε, and the sunlight is AM1.5G. The sphere is far smaller than the wavelength, and a value for a range is a mean over photon energy.", "The lowest plasmon is taken as the first energy at which ε₁ rises through zero with an ε₂ under 2, or under 5 if that zero is sharp. The strongest peak of energy loss can lie far higher. Over 8 eV ε₁ often grazes zero, so the plasmon can be many eV wide, and another zero could have counted. Its energy hasn't been tested against measurement."], "structure": {"cell": {"a": 4.067, "b": 7.318, "c": 9.878}, "sites": [["Sr", "2a", 0, 0, 0], ["Pd", "2b", 0, 0.5, 0.2353], ["Cu", "2b", 0, 0.5, 0.7535], ["Al", "2b", 0, 0.5, 0.9919], ["Al", "4d", 0, 0.1846, 0.3417], ["Al", "4d", 0, 0.1886, 0.6521]], "relaxed_in": "r²SCAN", "starting_structure": "a calculated one from the Open Quantum Materials Database"}, "values": {"unscreened_plasma_energy_of_free_electrons_eV": 5.23, "least_unscreened_plasma_energy_over_polarisations_eV": 4.77, "polarisation_of_plasmon_and_onset": "along a", "lowest_plasmon_eV": 14.19, "interband_onset_eV": null, "reflectance_percent": {"450 nm": 61, "550 nm": 60, "633 nm": 56, "650 nm": 56}, "permittivity_at_633_nm": {"ε1": 1.2, "ε2": 25}, "interband_ε2": {"0.5 eV": 26, "0.75 eV": 39, "1 eV": 25, "1.25 eV": 27, "1.5 eV": 21, "2 eV": 24, "3 eV": 16, "5 eV": 4.9}, "colour_CIELAB": {"L*": 82, "a*": -4, "b*": -2, "C*": 4}, "sunlight_absorbed_by_an_opaque_piece_percent": 38, "daylight_through_a_10_nm_film_percent": 16, "width_of_hyperbolic_range_eV": 0.0, "absorption_of_a_small_sphere_in_water_um2_per_um3": {"400 to 700 nm": 12, "700 to 1350 nm": 5.6}, "mean_interband_ε2_from_800_to_2500_nm": 28}, "ground_state": {"method": "r²SCAN", "program": "dft", "energy_above_hull_meV_per_atom": 0, "magnetic_order": "none"}, "notes_on_the_results": {"notes": ["The free electrons' plasma energy is 5.23 eV (5.9 along a, 4.9 along b and 4.8 along c). The plasmon is given for light polarised along a, where the crystal conducts best. That polarisation's ε₁ first rises through zero at 1.66 eV, but with an ε₂ of 17 that is too damped to count as a plasmon. The lowest zero that is sharp, or has little loss, is the plasmon at 14.19 eV.", "Up to 8 eV, the mean ε₂ of the transitions between bands has local peaks of 40 at 0.7 eV and 27 at 2.2 eV. For light polarised along a, the ε₂ of the transitions between bands is already over 1 at 0.3 eV, the lowest energy that is looked at, so no onset is given. A clear window, in which it stays under 1 just above the plasmon, is looked for only where the plasmon lies under 5 eV.", "At 633 nm, by axis, ε is 4.8 + 19i along a, 3.7 + 24i along b and −5.1 + 32i along c. Depending on the polarisation, it reflects 49% along a, 54% along b and 64% along c, a contrast of 15 points.", "The absorption of a small sphere of it in water has no strong, clear peak between 0.5 and 5 eV, but rises to 101 μm² per μm³ by 5 eV. The sphere's plasmon needs ε₁ near −3.5 and a small ε₂.", "From 0.93 eV to 1.65 eV, ε₁ is negative for one polarisation and positive for another, and that is the widest of several such stretches. But to count as hyperbolic it has to be larger in size than ε₂ in both, and no such range is 0.05 eV wide. Within that stretch it comes nearest at 1.12 eV, where ε is −21 + 28i along a, −5.0 + 22i along b and 12 + 31i along c."]}, "run_times": {"this_property": ["r²SCAN single point with independent-particle optics (8 atoms, 432 k-points, 54 empty bands, k·p interpolation between the k-points): 12 min on 4 vCPUs (AMD EPYC)."]}}